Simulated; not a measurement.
{"formula": "LaPtAgAl5", "space_group": "Imm2", "property": "plasma frequency and Fermi velocity", "method": {"name": "r²SCAN", "program": "The DFT code and BoltzTraP2 26.3.1", "known_error": "In our tests on 28 metals, its plasma frequencies missed the measured ones by 13% in the median and were mostly too high, most of all in the magnets Fe and FeSn, at 1.7 and 2.6 times the measured."}, "notes": ["BoltzTraP2 interpolated the bands from 244 irreducible k-points. The sums over the Fermi surface are at 300 K, without spin–orbit coupling. The plasma frequency is Drude's, unscreened. All electrons are taken to have one mean free path λ, which isn't calculated. Correlations that make electrons heavier are left out."], "structure": {"cell": {"a": 4.163, "b": 7.311, "c": 9.99}, "sites": [["La", "2a", 0, 0, 0], ["Pt", "2b", 0, 0.5, 0.244], ["Ag", "2b", 0, 0.5, 0.7546], ["Al", "2b", 0, 0.5, 0.0024], ["Al", "4d", 0, 0.1812, 0.6519], ["Al", "4d", 0, 0.1932, 0.3584]], "relaxed_in": "r²SCAN", "starting_structure": "a calculated one from the Open Quantum Materials Database"}, "values": {"plasma_frequency_eV": 4.49, "rms_fermi_velocity_1e5_m_per_s": 7.06, "resistivity_times_mean_free_path_1e-16_ohm_m2": 17.9, "lowest_plasma_frequency_eV": 4.02, "highest_plasma_frequency_eV": 4.85, "resistivity_times_mean_free_path_along_best_axis_1e-16_ohm_m2": 15.4, "resistivity_times_mean_free_path_along_worst_axis_1e-16_ohm_m2": 21.8}, "ground_state": {"method": "r²SCAN", "program": "dft", "energy_above_hull_meV_per_atom": 55, "magnetic_order": "none"}, "notes_on_the_results": {"notes": ["The plasma frequency is 4.85 eV along a, 4.55 along c and 4.02 along b, with a root mean square of 4.49. On their own k-mesh, these sums have 0.29 states per eV and atom at the Fermi level.", "The resistivity times λ is 15.4 × 10⁻¹⁶ Ω m² along a, 17.6 along c and 21.8 along b, with a harmonic mean of 17.9."]}, "run_times": {"this_property": ["r²SCAN single point with band energies (8 atoms, 288 k-points, bands at 98 k-points): 21 s on 4 vCPUs (AMD EPYC).", "r²SCAN single point with band energies, 2 runs (8 atoms, 288 k-points): 17 s (bands at 320 k-points) and 21 s (bands at 244 k-points) on 16 vCPUs (AMD EPYC).", "BoltzTraP2, band interpolation and Boltzmann transport, 2 runs (8 atoms, 5 bands): 6 s (98 irreducible k-points) and 7 s (244 irreducible k-points) on 4 vCPUs (AMD EPYC).", "Together these used 12 vCPU-minutes."]}}